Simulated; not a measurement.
{"formula": "Y2CuAu3Al4", "space_group": "P-4m2", "property": "Bader charges", "method": {"name": "r²SCAN, with Bader's analysis of the density", "program": "our DFT code", "known_error": "In our tests on over 100 crystals, our DFT code's and VASP's mean charges of an element differed by 0.01 e in the median, and by about 0.3 e at most, in perchlorates, where our DFT code's match a calculation with all the electrons."}, "notes": ["Sites are numbered by element in the order of the structure's list, and are given only where an element's atoms differ by 0.05 e or more.", "A Bader charge is not an oxidation state: in a salt it's usually smaller, and in an alloy it also counts how the atoms share the space.", "Our own script averages the atoms' charges, and gives any maximum of the density on a bond between two like atoms of a non-metal or metalloid to those atoms.", "Electrons between the atoms, as in an electride, count as an atom's unless the density has a maximum there.", "The values leave out spin–orbit coupling."], "values": {"mean_charges_e": {"Y": 1.76, "Cu": -1.05, "Au": -2.95, "Al": 1.59}, "charges_of_unlike_sites_e": {"Au1": -2.4, "Au2": -3.23, "Al1": 1.71, "Al2": 1.71, "Al3": 1.48}, "mean_basin_volumes_Å3": {"Y": 16.3, "Cu": 19.9, "Au": 33.8, "Al": 8.8}}, "structure": {"cell": {"a": 4.247, "c": 10.487}, "sites": [["Y", "2g", 0, 0.5, 0.2436], ["Cu", "1a", 0, 0, 0], ["Au", "1b", 0.5, 0.5, 0], ["Au", "2g", 0, 0.5, 0.6375], ["Al", "1c", 0.5, 0.5, 0.5], ["Al", "1d", 0, 0, 0.5], ["Al", "2g", 0, 0.5, 0.8735]], "relaxed_in": "r²SCAN", "starting_structure": "a calculated one from the Alexandria database"}, "ground_state": {"method": "r²SCAN", "program": "our DFT code", "energy_above_hull_meV_per_atom": 10, "magnetic_order": "none"}, "run_times": {"this_property": ["Our DFT code, r²SCAN single point with Bader charges (10 atoms, 486 k-points): 49 s on 4 vCPUs (AMD EPYC)."]}}